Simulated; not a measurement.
{"title": "A matched pair for the selective deposition of SiO₂: SiH(NMe₂)₃, with no inhibitor, on Cu(111) and on SiOCH", "precursor": "SiH(NMe₂)₃ [tris(dimethylamino)silane]", "series": ["Selective deposition: each precursor, with no inhibitor, on two surfaces. The first is bare Cu(111), and the second is methylated amorphous SiO₂ (a model of SiOCH), with 2.8 Si–CH₃ and 1.4 OH per nm²"], "method": "Plane-wave PAW DFT, on periodic slabs. Learned potentials quenched any glass and proposed the poses and paths, and r²SCAN+rVV10 refined the lowest, so it gives the structures, bond lengths and charges. The other functionals' energies are single points on those structures, with hybrids only where the slab has a gap. A lower pose or path may exist, and only a few sorts of first reaction were searched.", "known_errors": "Such calculations failed our test of whether they predict a measured selectivity. A kinetic rule, which we fixed beforehand, turned their energies into a call of growth on one surface, on the other, or with no selectivity. It was right for 22 of 50 published cases (44%), where always saying “no selectivity” is right for 25. Of the 25 selective cases it got 6 and had 3 backwards, and it called 9 of the other 25 selective. Where all the functionals agreed it was right for 19 of 38. On 24 further cases it got 11, as does that same guess. This tests the slabs, the energies and that rule together, and says nothing of any one energy's accuracy. The simpler comparisons of rates that are given here weren't tested themselves, and neither they nor the methods' agreement should be read as a forecast of whether or where a film grows. Each surface is one small, ideal patch, which is taken to stay as it is. A rate is that of the most reactive site that was found, however scarce, so a face with few such sites can seem as reactive as one with many. Steps, grain boundaries, dirt, later reactions, the precursor's decomposition in the gas and the growth of nuclei are left out, so a ratio of first steps' rates isn't a film's selectivity. This method's transition states missed our check against measurements: r²SCAN+rVV10 put 18 of 19, mostly of small molecules on silicon and metals, lower against the gas than experiments do, and was off by 0.38 eV on average (76% of their mean size, or 3.7 decades in a rate at 250 °C), and rev-vdW-DF2 by 0.30 eV (59%). A second check judged r²SCAN+rVV10's mean errors by pass marks that we fixed beforehand. Its measurements are mostly of small molecules, and its desorptions mostly of weakly bound ones, near 200 K. The 55 free-energy barriers to desorption from metals were 22% off, mostly too high, which passes, but is no better than guessing one value for all (rev-vdW-DF2 was 30% off, mostly too low, and misses). Without Au and Ag r²SCAN+rVV10's error is 32%, which would miss. The 31 on bare oxides and graphite were 18% off, which passes (rev-vdW-DF2 was 29% off, and misses). The 20 prefactors of desorption were 1.5 decades off, mostly too high, which only just passes, but is no better than guessing one value for all. The 16 free-energy barriers to a first reaction on metals were 26% off, mostly too low, which misses (rev-vdW-DF2 was 26% off, mostly too low, and misses). The 14 free-energy barriers to a layer's decomposition on metals were 51% off, mostly too high, which misses, and is no better than guessing one value for all (rev-vdW-DF2 was 50% off, and misses). The worst was four times too high, in a perfect layer that left its fragments no free site, and 3 more layers gave no value. The 10 chances that a precursor reacts at a collision were 4.2 decades off, too high in 8, which misses, and is no better than guessing one value for all (rev-vdW-DF2 was 4.0 decades off, too high in 8, and misses). About half of those references are our estimates from the dose that saturates a face, whereas the calculation is for its best site. The 12 chances that H₂ or CH₄ reacts at a collision with a metal were 1.6 decades off, too high in 12, which passes (rev-vdW-DF2 was 1.0 decades off, too high in 10, and passes). The 43 full layers' densities were 27% off, which misses. On metals the outcome was right for 42 of 43 molecules that react on heating, and 18 of 27 that leave whole, which misses. Another 5 of its slowest cases hadn't ended. No rate was checked for a precursor of Mo, Ru or Hf, on a native oxide, or for any precursor on a layer. The SiOCH slab may not be in its lowest form. ", "definitions": "Energies are electronic ones, in eV, with no zero-point term. A binding energy, a top and a reaction energy count from the surface and the molecule apart, and are negative where they lie lower. A reaction's top is its highest saddle, or what stands in for one, and its products may lie higher still. Its barrier is that top above the whole molecule's bound state, as it's given. No barrier was searched between that state and the gas or a path's start, so the desorption barrier is taken as the binding's size. A reaction's values are those of the site where its path was followed, and its product may lie lower at another. A table of the fastest reaction's rates takes each method's own fastest at each temperature. A star marks what is bound to the surface, and ·H a molecule or ligand that has taken up a hydrogen.", "rates": {"about": "Rates are by transition-state theory, from each named method's energies on r²SCAN+rVV10's structures, with a value for each temperature. The spread is the range of the methods' logarithms. rev-vdW-DF2 and optB88-vdW are close kin, so their agreement shows little. Gases are ideal, with their translation, rigid rotation, symmetry number and spin. Calculated vibrations are r²SCAN+rVV10's harmonic ones, of the whole molecule and of the surface's light atoms that it engages. A small imaginary one counts as real, and any under 50 cm⁻¹ is raised to that. Estimated vibrations come from a rule of ours, which turns a gas's rigid motions into soft vibrations and is fitted to calculated ones, so their prefactors are only typical ones. On 919 calculated states, most of them outside that fit, it misses the free energy's thermal part by 12% on average (about 13-fold in a rate at 280 °C), and by far more with bulky ligands, so it's shifted to match a like calculated state where there is one. Every site is taken to cover 0.2 nm², to match the calculated one, to ignore its neighbours and to trap each molecule that strikes it while it's empty. Desorption follows from that by detailed balance. “At once” marks a constant over kT/h, about 10¹³ s⁻¹, where this theory fails and no spread is given. A reaction's rate is how fast an unreacted site is converted for good, if that were its only reaction. A product can fall back until its by-product leaves, or until a further step uses it up, which is assumed to take a second. Only the time that a site spends unreacted is counted, so a rate can exceed that step's. An H atom that splits off an arriving molecule on a metal is assumed not to return. The rate includes the wait for a molecule, so it can't exceed the collisions, and methods that all reach that limit may still differ on the barrier. Tunnelling, other conformers and a weakly bound molecule's free gliding are left out, so the spread isn't the whole error. These are single steps on an ideal face, and not rates of growth.", "celsius": [150, 250, 350], "pressures_Pa": {"precursor": 10}}, "surfaces": {"Cu(111)": {"is": "bare Cu(111)", "work_function_eV": {"r²SCAN+rVV10": 4.93}}, "SiOCH": {"is": "methylated amorphous SiO₂ (a model of SiOCH), with 2.8 Si–CH₃ and 1.4 OH per nm²", "note": "This is one patch of 1.5 nm² of one glass, whose sites differ from each other and from other patches'. It has strained small rings, and hollows about 5 Å deep. Its methyls are all on top, where a real low-k film also has them inside, and often pores.", "slab's_band_edges_from_the_vacuum_eV": {"r²SCAN+rVV10": {"highest_filled": -7.73, "lowest_empty": -1.43}, "HSE06-D3(BJ)": {"highest_filled": -8.57, "lowest_empty": -1.24}}}}, "precursor_on_the_clean_surfaces": {"Cu(111)": {"cell": "0.88 nm², 64 atoms before the gas, 4×4 k-points and 510 eV", "whole_molecule": {"held_by": "1 bond between its N and the face's Cu", "shortest_distances_Å": {"its N to the face's Cu": 2.28}, "its_most_stretched_bond": "Si–N, by 3%", "bader_charge_of_the_bound_molecule_e": 0.02, "binding_energy_eV": {"r²SCAN+rVV10": -1.15, "rev-vdW-DF2": -0.75, "optB88-vdW": -0.91, "spread": "0.40 eV (35%)"}, "vibrations": "calculated", "desorption": {"log10_prefactor_per_second_at_250_C": 19.0, "log10_rate_constant_per_second": {"r²SCAN+rVV10": [6.1, 8.6, 10.3], "rev-vdW-DF2": [10.9, 12.5, "at once"], "optB88-vdW": [9.1, 11.0, 12.3], "spread": [4.8, 3.9, null]}}}, "fastest_reaction_by_r²SCAN+rVV10_at_250_C": {"equation": "SiH(NMe₂)₃ → Si(NMe₂)₃* + H*", "doubts": ["Some of these results are doubtful; see the notes after them."], "sort": "scission of its Si–H bond", "lengths_at_its_top_Å": {"Si–H, parting": 1.71}, "bader_charge_of_the_gas's_atoms_at_its_end_e": -0.32, "barrier_eV": {"r²SCAN+rVV10": 0.16, "rev-vdW-DF2": 0.2, "optB88-vdW": 0.27, "spread": "0.11 eV (69%)"}, "top_eV": {"r²SCAN+rVV10": -0.99, "rev-vdW-DF2": -0.55, "optB88-vdW": -0.63, "spread": "0.44 eV (44%)"}, "reaction_energy_eV": {"r²SCAN+rVV10": -1.59, "rev-vdW-DF2": -1.0, "optB88-vdW": -1.04, "spread": "0.59 eV (37%)"}, "vibrations": "calculated", "log10_prefactor_per_second_at_250_C": 12.8, "notes_on_the_results": {"doubts": ["By r²SCAN+rVV10 at 250 °C its H could return within a second, so its rate holds only if that H is carried off.", "Its reaction energy is that of a lower form of the product, to which no way was calculated."]}}, "log10_rate_of_the_fastest_reaction_per_site_per_second": {"r²SCAN+rVV10": [4.3, 4.3, 4.2], "rev-vdW-DF2": [4.0, 3.0, 2.2], "optB88-vdW": [4.3, 3.7, 2.9], "spread": [0.3, 1.3, 2.0]}, "other_reactions": [{"equation": "SiH(NMe₂)₃ → SiH(NMe₂)₂* + NMe₂*", "r²SCAN+rVV10": {"top_eV": -0.08, "reaction_energy_eV": -0.99}, "notes_on_the_results": {"doubts": ["At 250 °C its product mostly falls back."]}}]}, "SiOCH": {"cell": "1.45 nm², 109 atoms before the gas, 1×1 k-points and 540 eV", "whole_molecule": {"held_by": "1 hydrogen bond between its N and the face's H", "shortest_distances_Å": {"its N to the face's H": 1.65}, "bader_charge_of_the_bound_molecule_e": 0.09, "binding_energy_eV": {"r²SCAN+rVV10": -0.88, "rev-vdW-DF2": -0.82, "optB88-vdW": -1.06, "HSE06-D3(BJ)": -0.92, "ωB97M-V": -0.87, "spread": "0.24 eV (27%)"}, "vibrations": "calculated", "desorption": {"log10_prefactor_per_second_at_250_C": 18.5, "log10_rate_constant_per_second": {"r²SCAN+rVV10": [9.2, 11.0, 12.2], "rev-vdW-DF2": [10.0, 11.6, 12.7], "optB88-vdW": [7.1, 9.3, 10.7], "HSE06-D3(BJ)": [8.7, 10.6, 11.9], "ωB97M-V": [9.3, 11.1, 12.3], "spread": [2.9, 2.3, 2.0]}}}, "fastest_reaction_by_r²SCAN+rVV10_at_250_C": {"equation": "O–H* + SiH(NMe₂)₃ → O–SiH(NMe₂)₂* + HNMe₂", "sort": "exchange of its NMe₂ with the face's O–H", "lengths_at_its_top_Å": {"O–H, parting": 1.61, "H–N, forming": 1.06, "Si–O, forming": 2.48}, "barrier_eV": {"r²SCAN+rVV10": 0.52, "rev-vdW-DF2": 0.47, "optB88-vdW": 0.46, "HSE06-D3(BJ)": 0.53, "ωB97M-V": 0.48, "spread": "0.07 eV (13%)"}, "top_eV": {"r²SCAN+rVV10": -0.36, "rev-vdW-DF2": -0.34, "optB88-vdW": -0.6, "HSE06-D3(BJ)": -0.39, "ωB97M-V": -0.4, "spread": "0.26 eV (72%)"}, "reaction_energy_with_the_by_product_in_the_gas_eV": {"r²SCAN+rVV10": -1.03, "rev-vdW-DF2": -0.94, "optB88-vdW": -1.12, "HSE06-D3(BJ)": -1.12, "ωB97M-V": -1.06, "spread": "0.18 eV (17%)"}, "desorption_barrier_of_the_by_product_eV": {"r²SCAN+rVV10": 0.35, "rev-vdW-DF2": 0.33, "optB88-vdW": 0.49, "HSE06-D3(BJ)": 0.37, "ωB97M-V": 0.39, "spread": "0.16 eV (46%)"}, "vibrations": "calculated", "log10_prefactor_per_second_at_250_C": 11.3}, "log10_rate_of_the_fastest_reaction_per_site_per_second": {"r²SCAN+rVV10": [-0.5, -1.0, -1.3], "rev-vdW-DF2": [-0.6, -1.1, -1.5], "optB88-vdW": [2.4, 1.3, 0.6], "HSE06-D3(BJ)": [-0.1, -0.7, -1.1], "ωB97M-V": [0.0, -0.6, -1.0], "spread": [3.0, 2.4, 2.1]}, "other_reactions": [{"equation": "O–H* + SiH(NMe₂)₃ → O–Si(NMe₂)₃* + H₂", "r²SCAN+rVV10": {"top_eV": 0.91, "reaction_energy_with_the_by_product_in_the_gas_eV": -1.75}}]}}, "comparison": {"about": "These are calculated steps on ideal slabs, and no forecast of whether or where a film grows, even where the methods agree. A rule that we built on such steps called 22 of 50 published cases of selective deposition rightly (44%), where always saying “no selectivity” gets 25. What follows comes from the same states as the rates above. The precursor's uptake is how often an empty site gains it for at least a second. Where the bound molecule stays that long, every collision is assumed to count, less any that a calculated saddle before that state turns back. Otherwise it's the collisions times the chance of its likeliest reaction that leaves its central atom there. It has a range where a product can fall back or carry that atom off, or where the whole molecule, if it ignored its neighbours, would fill most sites but leaves within a second, as the further step that uses that state up takes a second or no time. Where r²SCAN+rVV10 has a by-product leave within that second, its calculated exit is the further step, and gives no range.", "log10_of_the_precursor's_uptake_on_Cu(111)_over_that_on_SiOCH": {"r²SCAN+rVV10": [4.8, 5.2, 5.5], "rev-vdW-DF2": [4.7, 4.2, 3.7], "optB88-vdW": [1.8, 2.4, 2.2], "spread": [3.0, 2.8, 3.3]}, "at_250_C": "By r²SCAN+rVV10, on Cu(111) the precursor is taken up by reacting (SiH(NMe₂)₃ → Si(NMe₂)₃* + H*), at about 10^4 s⁻¹. On Cu(111) that holds only if the H that it loses doesn't return. On SiOCH the precursor is taken up by reacting (O–H* + SiH(NMe₂)₃ → O–SiH(NMe₂)₂* + HNMe₂), at about 10^-1 s⁻¹. Its calculated uptake is at least tenfold faster on Cu(111) by all 3 methods. It's over 1 s⁻¹ on both by optB88-vdW."}, "run_times": {"about": "Measured hours of all the calculations that this pair draws on, most of which other records share. A card is a GPU.", "programs": ["dft", "dft", "PET-MAD-S 1.6.0", "simple-dftd3 1.7"], "r²SCAN+rVV10": {"core_hours": 677.04}, "rev-vdW-DF2": {"core_hours": 29.93}, "optB88-vdW": {"core_hours": 34.84}, "HSE06-D3(BJ)": {"core_hours": 22.73, "card_hours": 0.01}, "ωB97M-V": {"core_hours": 30.1, "card_hours": 0.01}, "searches, and other runs": {"core_hours": 143.25, "card_hours": 0.05}}}